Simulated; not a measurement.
{"series": "Capture at the levels of Li_Ga in wurtzite GaN", "what_changes": "the charge", "about": "These values are gathered from the members' own records, and the series may have further members that aren't given here. A pair of members is compared in the methods that have both. The methods disagree on it if two put it in opposite orders, each by more than any stated margin, and it's otherwise too close to tell if one is within that margin. Signs are counted likewise. A percentage is null where the mean size is within the margin. Agreement between methods doesn't show that they're right.", "quantities": [{"quantity": "the level above the valence band, in eV", "methods_and_checks": ["DFT, in supercells of 120 to 224 sites, with the screened hybrid HSE06, r²SCAN with 1/ε∞ of exact exchange (DD-r²SCAN), the middle-range hybrid HISS and plain r²SCAN. Each has its own band edges and its own curves, along the line between the two charges' minima. A small v is a vacancy. HSE06's levels passed their lab check, missing 55 measured ones, mostly in Si, Ge and GaN, by 0.13 eV on average (10% of the gap), while HISS's and r²SCAN's failed it. HSE06's differences within a host missed by 0.14 eV, nearly their own mean size, its only three in oxides were about 0.4 eV too shallow, and no gate oxide or silicon nitride was checked."], "members": [{"member": "(+1/0)", "note": "Its own record has further notes. It's outside the gap in r²SCAN. The search for starts, in HSE06 or r²SCAN, met a state well under its own lowest Li_Ga(+1), at this charge or another, in which the host had rearranged further or another defect had formed. That state wasn't taken as a start.", "HSE06": 0.07, "DD-r²SCAN": 0.33, "HISS": 0.41, "r²SCAN": -0.11}, {"member": "(0/-1)", "note": "Its own record has further notes.", "HSE06": 0.6, "DD-r²SCAN": 0.88, "HISS": 0.99, "r²SCAN": 0.27}, {"member": "(-1/-2)", "note": "Its own record has further notes.", "HSE06": 1.17, "DD-r²SCAN": 1.45, "HISS": 1.59, "r²SCAN": 0.72}], "agreement": {"margin": 0.03, "all methods": {"on_each_pair's_order": {"agree": 3, "disagree": 0}}, "DD-r²SCAN against HSE06": {"on_each_member's_sign": {"agree": 3, "disagree": 0}, "on_each_pair's_order": {"agree": 3, "disagree": 0}, "mean_difference": 0.273, "mean_absolute_difference_as_percent_of_the_mean_size": 44.6, "mean_absolute_difference_in_changes_between_members_as_percent_of_their_mean_size": 1.8}, "HISS against HSE06": {"on_each_member's_sign": {"agree": 3, "disagree": 0}, "on_each_pair's_order": {"agree": 3, "disagree": 0}, "mean_difference": 0.383, "mean_absolute_difference_as_percent_of_the_mean_size": 62.5, "mean_absolute_difference_in_changes_between_members_as_percent_of_their_mean_size": 7.3}, "r²SCAN against HSE06": {"on_each_pair's_order": {"agree": 3, "disagree": 0}, "mean_difference": -0.32, "mean_absolute_difference_as_percent_of_the_mean_size": 52.2, "mean_absolute_difference_in_changes_between_members_as_percent_of_their_mean_size": 24.5}}}, {"quantity": "the mean of the two charges' relaxation energies, in eV", "methods_and_checks": ["DFT, in supercells of 120 to 224 sites, with the screened hybrid HSE06, r²SCAN with 1/ε∞ of exact exchange (DD-r²SCAN), the middle-range hybrid HISS and plain r²SCAN. Each has its own band edges and its own curves, along the line between the two charges' minima. A small v is a vacancy. These missed their lab check: 20 in HSE06, mostly in GaN, were too large by 0.17 eV on average (53% of their mean), as an offset and not a factor, though changes within a host were good to 28%."], "members": [{"member": "(+1/0)", "note": "Its own record has further notes. HSE06's, DD-r²SCAN's, HISS's and r²SCAN's rest on an extended curve.", "HSE06": 0.49, "DD-r²SCAN": 0.6, "HISS": 0.79, "r²SCAN": 0.2}, {"member": "(0/-1)", "note": "Its own record has further notes. HSE06's, DD-r²SCAN's and r²SCAN's rest on an extended curve.", "HSE06": 0.57, "DD-r²SCAN": 0.65, "HISS": 0.81, "r²SCAN": 0.24}, {"member": "(-1/-2)", "note": "Its own record has further notes. r²SCAN's rests on an extended curve.", "HSE06": 0.68, "DD-r²SCAN": 0.75, "HISS": 0.87, "r²SCAN": 0.42}], "agreement": {"margin": 0.03, "all methods": {"on_each_member's_sign": {"agree": 3, "disagree": 0}, "on_each_pair's_order": {"disagree": 0}}, "DD-r²SCAN against HSE06": {"on_each_member's_sign": {"agree": 3, "disagree": 0}, "on_each_pair's_order": {"agree": 3, "disagree": 0}, "mean_difference": 0.0867, "mean_absolute_difference_as_percent_of_the_mean_size": 14.9, "mean_absolute_difference_in_changes_between_members_as_percent_of_their_mean_size": 21.1}, "HISS against HSE06": {"on_each_member's_sign": {"agree": 3, "disagree": 0}, "on_each_pair's_order": {"disagree": 0}, "mean_difference": 0.243, "mean_absolute_difference_as_percent_of_the_mean_size": 42.0, "mean_absolute_difference_in_changes_between_members_as_percent_of_their_mean_size": 57.9}, "r²SCAN against HSE06": {"on_each_member's_sign": {"agree": 3, "disagree": 0}, "on_each_pair's_order": {"agree": 3, "disagree": 0}, "mean_difference": -0.293, "mean_absolute_difference_as_percent_of_the_mean_size": 50.6, "mean_absolute_difference_in_changes_between_members_as_percent_of_their_mean_size": 36.8}}}, {"quantity": "the classical barrier to capturing an electron, in eV, where the level is in the gap and the curves give one under 2.5", "methods_and_checks": ["DFT, in supercells of 120 to 224 sites, with the screened hybrid HSE06, r²SCAN with 1/ε∞ of exact exchange (DD-r²SCAN), the middle-range hybrid HISS and plain r²SCAN. Each has its own band edges and its own curves, along the line between the two charges' minima. A small v is a vacancy. These missed their lab check: half of 16 in HSE06 were 0.12 to 2.3 eV where the measured activation energy is under 0.09, so a high one doesn't show that the real capture is slow."], "members": [{"member": "(+1/0)", "note": "Its own record has further notes. HSE06's is not found, as the level stops moving. HISS's rests on an extended curve. In HSE06 the carrier moves to other atoms on the way to the conduction band, and the curves follow it."}, {"member": "(0/-1)", "note": "Its own record has further notes. HSE06's is 1.4 to 2.3, by where the extension begins. DD-r²SCAN's and HISS's rest on an extended curve. In HSE06 the range of the electron's barrier includes an extension from a point at which two orbitals seem to mix, which tends to be too high."}, {"member": "(-1/-2)", "note": "Its own record has further notes."}]}, {"quantity": "the classical barrier to capturing a hole, in eV, where the level is in the gap and the curves give one under 2.5", "methods_and_checks": ["DFT, in supercells of 120 to 224 sites, with the screened hybrid HSE06, r²SCAN with 1/ε∞ of exact exchange (DD-r²SCAN), the middle-range hybrid HISS and plain r²SCAN. Each has its own band edges and its own curves, along the line between the two charges' minima. A small v is a vacancy. These missed their lab check: half of 16 in HSE06 were 0.12 to 2.3 eV where the measured activation energy is under 0.09, so a high one doesn't show that the real capture is slow."], "members": [{"member": "(+1/0)", "note": "Its own record has further notes. HSE06's, DD-r²SCAN's and HISS's rest on an extended curve.", "HSE06": 0.09, "DD-r²SCAN": 0.03, "HISS": 0.04}, {"member": "(0/-1)", "note": "Its own record has further notes. HSE06's, DD-r²SCAN's, HISS's and r²SCAN's rest on an extended curve.", "HSE06": 0.01, "DD-r²SCAN": 0.06, "HISS": 0.03, "r²SCAN": 0.0}, {"member": "(-1/-2)", "note": "Its own record has further notes. HSE06's and HISS's rest on an extended curve."}]}]}